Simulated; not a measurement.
{"formula": "BiMn2Se4", "space_group": "Cmcm", "property": "band gap", "method": {"name": "HSE06, without phonons or spin–orbit coupling", "program": "dft", "known_error": "In our tests HSE06 and r²SCAN disagreed on which magnets are half-metals, as on Co₂MnSi and Co₂FeSi, and we have no test of one spin's gap against measurement."}, "notes": ["HSE06 exaggerates a metal's splitting of the spins, and can make a half-metal of one that really has no such gap, or no moments.", "The calculation keeps the crystal's symmetry, so it could miss a gap that needs orbitals or charges to order, or atoms to pair.", "The remaining notes are on the crystal's structure and ground state.", "Without a U, r²SCAN can turn an insulating sulfide or selenide with moments into a metal, as r²SCAN did GaV₄S₈ in our tests, though most such metals had no gap in HSE06 either.", "r²SCAN can give a metal moments that are too large, or that the real one lacks, and can choose the wrong order."], "values": {"band_gap_eV": 0.0, "gap_of_one_spin_eV": 1.66}, "structure": {"cell": {"a": 3.905, "b": 12.708, "c": 12.758}, "sites": [["Bi", "4c", 0, 0.1035, 0.25], ["Mn", "8f", 0, 0.366, 0.0618], ["Se", "4a", 0, 0, 0], ["Se", "4c", 0, 0.4404, 0.25], ["Se", "8f", 0, 0.271, 0.6126]], "relaxed_in": "r²SCAN", "starting_structure": "a calculated one from the Alexandria database"}, "ground_state": {"method": "r²SCAN", "program": "dft", "energy_above_hull_meV_per_atom": 52, "band_gap_eV": 0.0, "band_gap_with_spin_orbit_eV": 0.0, "magnetic_order": "ferromagnetic"}, "notes_on_the_results": {"notes": ["It is a half-metal in HSE06: the minority spin has a gap of 1.66 eV, with the Fermi level about 0.7 eV above the gap's lower edge.", "In r²SCAN it is a half-metal too."]}, "run_times": {"this_property": ["HSE06 single point with band energies, 2 runs (14 atoms, 96 k-points, bands at 11 k-points, spin-polarised): 1.9 to 5.5 min each on 32 vCPUs (Intel Xeon).", "PBEsol+U single point, 2 runs (14 atoms, 12 k-points, spin-polarised): 12 s each on 4 vCPUs (Intel Xeon).", "PBEsol+U search for the lowest filling of the orbitals (14 atoms, 12 k-points, spin-polarised, light settings): 16 s on 4 vCPUs (Intel Xeon).", "Together these used 4.0 vCPU-hours."]}}